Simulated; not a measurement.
{"series": "Core levels of the products of the adsorption of the hydrides of Si, P, S and Cl on bare 4H-SiC(11-20)", "what_changes": "the element", "about": "These values are gathered from the members' own records, and the series may have further members that aren't given here. A pair of members is compared in the methods that have both. The methods disagree on it if two put it in opposite orders, each by more than any stated margin, and it's otherwise too close to tell if one is within that margin. Signs are counted likewise. A percentage is null where the mean size is within the margin. Agreement between methods doesn't show that they're right.", "quantities": [{"quantity": "shift of the named atom's line from the free molecule's, in eV", "methods_and_checks": ["Plane-wave PAW DFT in VASP 6.6.1, as the difference of total energies with and without a core hole, corrected on a surface for the hole's periodic images. Each functional takes the same structure, which r²SCAN+rVV10 in our DFT code relaxed, mostly from a learned potential's proposal. Each element's binding energies are tied to one measured line, so the functionals' agreement on their size shows little, and it's their changes between members that test them. The runs have a frozen core, and on our test molecules r²SCAN's 2p shifts of Al, Si, P and S were on average 6 to 7% larger than all-electron PySCF's, by up to 0.6 eV, and some metals' were off by as large a share or more. A small shift whose initial- and final-state parts nearly cancel can be off by a larger one. A member with unlike atoms of an element gives the sort that its note names. Unless the quantity names an element, that atom can be of another element from one member to the next, as the one that binds comes first. Outside metals each face has its own zero, its vacuum level, so a change of binding energy between faces includes that of their potentials, and spectra wouldn't show it as it stands. Members can differ in their site and coverage, and their own records have the known errors."], "members": [{"member": "SiH4", "note": "2p3/2 of Si in SiH3, bonded to 3 H, and to C of the surface; counted from free SiH4's Si bonded to 4 H; its sort is unchecked against measurements", "r²SCAN": -0.6, "HSE06": -0.51, "PBEsol": -0.7}, {"member": "PH3", "note": "2p3/2 of P in PH2, bonded to 2 H, and to C of the surface; counted from free PH3's P bonded to 3 H; its sort is unchecked against measurements", "r²SCAN": -0.44, "HSE06": -0.39, "PBEsol": -0.53}, {"member": "H2S", "note": "2p3/2 of S in SH, bonded to H, and to Si of the surface; counted from free H2S's S bonded to 2 H; its sort is unchecked against measurements", "r²SCAN": -3.08, "HSE06": -3.09, "PBEsol": -3.03}, {"member": "HCl", "note": "2p3/2 of Cl, bonded to Si of the surface; counted from free HCl's Cl bonded to H; its own record has a doubt", "r²SCAN": -3.33, "HSE06": -3.38, "PBEsol": -3.28}], "agreement": {"margin": 0.1, "all methods": {"on_each_member's_sign": {"agree": 4, "disagree": 0}, "on_each_pair's_order": {"agree": 6, "disagree": 0}}, "HSE06 against r²SCAN": {"on_each_member's_sign": {"agree": 4, "disagree": 0}, "on_each_pair's_order": {"agree": 6, "disagree": 0}, "mean_difference": 0.02, "mean_absolute_difference_as_percent_of_the_mean_size": 2.7, "mean_absolute_difference_in_changes_between_members_as_percent_of_their_mean_size": 4.3}, "PBEsol against r²SCAN": {"on_each_member's_sign": {"agree": 4, "disagree": 0}, "on_each_pair's_order": {"agree": 6, "disagree": 0}, "mean_difference": -0.0225, "mean_absolute_difference_as_percent_of_the_mean_size": 3.9, "mean_absolute_difference_in_changes_between_members_as_percent_of_their_mean_size": 5.3}}}, {"quantity": "shift from the substrate's own line, of a surface atom that the species has changed, in eV", "methods_and_checks": ["Plane-wave PAW DFT in VASP 6.6.1, as the difference of total energies with and without a core hole, corrected on a surface for the hole's periodic images. Each functional takes the same structure, which r²SCAN+rVV10 in our DFT code relaxed, mostly from a learned potential's proposal. Each element's binding energies are tied to one measured line, so the functionals' agreement on their size shows little, and it's their changes between members that test them. The runs have a frozen core, and on our test molecules r²SCAN's 2p shifts of Al, Si, P and S were on average 6 to 7% larger than all-electron PySCF's, by up to 0.6 eV, and some metals' were off by as large a share or more. A small shift whose initial- and final-state parts nearly cancel can be off by a larger one. A member with unlike atoms of an element gives the sort that its note names. Unless the quantity names an element, that atom can be of another element from one member to the next, as the one that binds comes first. Outside metals each face has its own zero, its vacuum level, so a change of binding energy between faces includes that of their potentials, and spectra wouldn't show it as it stands. Members can differ in their site and coverage, and their own records have the known errors."], "members": [{"member": "SiH4", "note": "1s of surface C bonded to 3 Si, and to Si of the species; its sort is unchecked against measurements", "r²SCAN": 0.85, "HSE06": 0.87, "PBEsol": 0.79}, {"member": "PH3", "note": "1s of surface C bonded to 3 Si, and to P of the species; its sort is unchecked against measurements", "r²SCAN": 1.33, "HSE06": 1.34, "PBEsol": 1.25}, {"member": "H2S", "note": "2p3/2 of surface Si bonded to 3 C, and to S of the species; its sort is unchecked against measurements", "r²SCAN": -0.02, "HSE06": -0.03, "PBEsol": -0.03}, {"member": "HCl", "note": "2p3/2 of surface Si bonded to 3 C, and to Cl of the species; its own record has a doubt", "r²SCAN": 0.1, "HSE06": 0.09, "PBEsol": 0.07}], "agreement": {"margin": 0.1, "all methods": {"on_each_member's_sign": {"agree": 2, "disagree": 0, "too_close_to_tell": 2}, "on_each_pair's_order": {"agree": 5, "disagree": 0, "too_close_to_tell": 1}}, "HSE06 against r²SCAN": {"on_each_member's_sign": {"agree": 2, "disagree": 0, "too_close_to_tell": 2}, "on_each_pair's_order": {"agree": 6, "disagree": 0}, "mean_difference": 0.0025, "mean_absolute_difference_as_percent_of_the_mean_size": 2.2, "mean_absolute_difference_in_changes_between_members_as_percent_of_their_mean_size": 2.3}, "PBEsol against r²SCAN": {"on_each_member's_sign": {"agree": 2, "disagree": 0, "too_close_to_tell": 2}, "on_each_pair's_order": {"agree": 5, "disagree": 0, "too_close_to_tell": 1}, "mean_difference": -0.045, "mean_absolute_difference_as_percent_of_the_mean_size": 7.8, "mean_absolute_difference_in_changes_between_members_as_percent_of_their_mean_size": 5.0}}}]}